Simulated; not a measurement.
{"formula": "Li2ZnGeO4", "space_group": "Pc", "property": "electronic permittivity and Born charges", "method": {"name": "HSE06 perturbation theory, with the ions held, on the structure from r²SCAN", "program": "dft", "known_error": "In our tests of HSE06 on 19 crystals without moments, the electronic permittivity was typically 2% from the measured one, and at worst 35% too low."}, "notes": ["The indices and the reflectance, at normal incidence, hold well below the gap and above the vibrations, and the polarisability is by Clausius and Mossotti's relation. A single permittivity is a mean over directions, and the single index and the reflectance follow from the mean electronic permittivity. The principal indices are listed lowest first, and the birefringence is their spread.", "Tensors have x along a and y in the plane of a and b, and a Born tensor is that of the atom at its site's listed position, with a row for each direction of the field. An element's sites are numbered in the structure's order.", "The structure's stability wasn't tested in HSE06.", "The remaining notes are on the crystal's structure and ground state.", "The gap in r²SCAN is typically 20 to 30% too narrow, by our tests."], "structure": {"cell": {"a": 5.028, "b": 5.421, "c": 8.069, "beta": 128.33}, "sites": [["Li", "2a", 0, 0.164, 0], ["Li", "2a", 0.2512, 0.3282, 0.7515], ["Zn", "2a", 0.7462, 0.3343, 0.2477], ["Ge", "2a", 0.4946, 0.1682, 0.5003], ["O", "2a", 0.1436, 0.1751, 0.4997], ["O", "2a", 0.3778, 0.3221, 0.2711], ["O", "2a", 0.6083, 0.1386, 0.0005], ["O", "2a", 0.8375, 0.3211, 0.7289]], "relaxed_in": "r²SCAN", "starting_structure": "a calculated one from the Materials Project"}, "values": {"electronic_permittivity": 2.96, "refractive_index": 1.72, "principal_refractive_indices": [1.703, 1.728, 1.729], "birefringence": 0.026, "reflectance_below_the_gap": 0.07, "electronic_polarisability_Å3_per_formula_unit": 8.13, "electronic_permittivity_tensor": [[2.99, 0, 0], [0, 2.99, 0], [0, 0, 2.9]], "born_charges_e": [{"site": "Li1", "mean": 1.05, "tensor": [[1.06, -0.08, 0.03], [0.02, 0.96, -0.05], [-0.03, 0.02, 1.13]]}, {"site": "Li2", "mean": 1.03, "tensor": [[1.04, -0.01, -0.07], [-0.01, 1.05, -0.08], [0.07, 0.06, 1.02]]}, {"site": "Zn", "mean": 2.05, "tensor": [[2.1, -0.11, 0.18], [0.04, 2.17, 0.19], [-0.19, -0.15, 1.89]]}, {"site": "Ge", "mean": 3.04, "tensor": [[3.12, 0.13, -0.23], [-0.04, 3.05, 0.27], [0.26, -0.17, 2.97]]}, {"site": "O1", "mean": -1.78, "tensor": [[-2.29, 0.08, -0.17], [0.08, -1.41, 0.04], [-0.24, 0.17, -1.66]]}, {"site": "O2", "mean": -1.8, "tensor": [[-2.0, -0.16, 0.35], [-0.11, -1.55, 0.15], [0.29, 0.32, -1.86]]}, {"site": "O3", "mean": -1.79, "tensor": [[-1.51, -0.09, 0.06], [-0.15, -2.23, -0.16], [0.04, -0.3, -1.65]]}, {"site": "O4", "mean": -1.8, "tensor": [[-1.52, -0.03, -0.15], [-0.01, -2.03, -0.35], [-0.18, -0.38, -1.84]]}]}, "ground_state": {"method": "r²SCAN", "program": "dft", "energy_above_hull_meV_per_atom": 0, "magnetic_order": "none"}, "run_times": {"this_property": ["HSE06 single point (16 atoms, 3×3×3 k-mesh): 28 s on 16 vCPUs (Intel Xeon).", "HSE06 DFPT permittivity and Born charges with their ground state (16 atoms, 3×3×3 k-mesh, further k-points of its own for the field's response): 33 s on 16 vCPUs (AMD EPYC).", "Together these used 16 vCPU-minutes."]}}